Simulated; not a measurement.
{"formula": "CrTa3Se8", "space_group": "P-6m2", "property": "orbital make-up of the electronic states", "method": {"name": "r²SCAN+rVV10, with Löwdin's projections of the states", "program": "our DFT code", "known_error": "In our tests on 61 crystals, our DFT code and VASP agreed within 0.05 eV on a centre and 1 point on a share nine times in ten, but another choice of orbitals often changes a share by 10 to 60% of itself, and typically moves a centre by 0.1 eV, or by 0.3 for an early metal's d and 0.7 for a metal's p."}, "notes": ["Our DFT code projects the states on free atoms' orbitals, made orthogonal by Löwdin's method, and our own script averages over energy, so counts and shares are approximate.", "The values leave out spin–orbit coupling.", "The remaining notes are on the crystal's structure and ground state.", "Without a U, r²SCAN+rVV10 can turn an insulating sulfide or selenide with moments into a metal, as r²SCAN did GaV₄S₈ in our tests, though most such metals had no gap in HSE06 either.", "r²SCAN+rVV10 can give a metal moments that are too large, or that the real one lacks, and can choose the wrong order."], "caution": "The crystal's structure or ground state is in some doubt; see the notes after the results.", "values": {"filled_shells": null, "shares_at_the_fermi_level_percent": null}, "structure": {"cell": {"a": 3.433, "c": 25.543}, "sites": [["Cr", "1a", 0, 0, 0], ["Ta", "1d", "1/3", "2/3", 0.5], ["Ta", "2g", 0, 0, 0.245], ["Se", "2g", 0, 0, 0.4345], ["Se", "2h", "1/3", "2/3", 0.0597], ["Se", "2i", "2/3", "1/3", 0.1799], ["Se", "2i", "2/3", "1/3", 0.3108]], "relaxed_in": "r²SCAN+rVV10", "starting_structure": "a calculated one, made by putting other elements into a structure from the Materials Project or the Crystallography Open Database and relaxing it with the learned potential PET-OMat"}, "ground_state": {"method": "r²SCAN+rVV10", "program": "our DFT code", "energy_above_hull_meV_per_atom": 62, "magnetic_order": "ferrimagnetic", "kind_of_order_is_decided_in_this_method": false}, "notes_on_the_results": {"notes": ["A run for this analysis departs from the ground state's: a moment differs by 0.40 μB. So one of the two isn't converged, or they are in different states. For that reason its figures, which follow, don't count as the crystal's values. Filled states per atom, of the shells that this analysis covers, with their centre, and in brackets their mean energies around the 10% and the 90% mark: Cr 3d, 4.9 electrons at −2.02 eV (−5.07 to −0.50); Ta 5d, 3.9 electrons at −2.87 eV (−8.65 to −0.27); Se 4p, 4.3 electrons at −3.00 eV (−5.18 to −1.06). Energies are from the Fermi level, and states are counted down to −17 eV. A shell may have gaps between its marks, and a little weight in a distant band can pull either one far out.", "A run for this analysis departs from the ground state's: a moment differs by 0.40 μB. So one of the two isn't converged, or they are in different states. For that reason its figures, which follow, don't count as the crystal's values. States at the Fermi level, per eV and per atom of each element: Cr 3d 0.477, Ta 5d 0.976 and Se 4p 0.169. So the states there are 10% Cr 3d, 58% Ta 5d, 27% Se 4p and 5% in other orbitals. All the states, of both spins, per eV and atom: 0.418 at the Fermi level. Below it they average 0.694 over 0.3 eV and 0.646 over 1.5 eV, and above it 0.460 and 0.233. Within 1.5 eV of the Fermi level, and averaged over about 0.1 eV, that density is highest (1.03) at the lower end of that range. It is lowest (0.020) at +1.25 eV.", "The remaining notes are on the crystal's structure and ground state.", "The magnetic order is undecided, since the lowest states are too close to rank with confidence.", "In its magnetic order, a distortion shifts atoms by up to 0.01 Å, which is averaged out in the structure that is given."]}, "run_times": {"this_property": ["Our DFT code, r²SCAN+rVV10 single point with density of states (24 atoms, 10×10×10 k-mesh, 19×19×19 k-mesh for the density of states, spin-polarised): 3.7 h on 16 vCPUs (AMD EPYC).", "Our DFT code, r²SCAN+rVV10 single point with density of states (24 atoms, 16×16×16 k-mesh, 19×19×19 k-mesh for the density of states, spin-polarised): 2.9 h on 32 vCPUs (Intel Xeon).", "Together these used 153 vCPU-hours."]}}